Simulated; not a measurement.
{"formula": "C11H16NO5P", "space_group": "P2_1", "property": "electric field gradients and quadrupole couplings", "method": {"name": "r²SCAN+rVV10", "program": "dft", "known_error": "In our tests on 74 crystals, 83 quadrupole couplings of various elements lay typically 10% from the measured ones, and within 25% four times in five, though small ones can be far off."}, "notes": ["The gradients are for atoms at rest. Vzz is the tensor's principal value of largest size. A coupling is the size of eQVzz/h, for the isotope's tabulated quadrupole moment Q (Stone, IAEA, INDC(NDS)-0833, 2021). A site's number counts its element's sites in the structure's order.", "Our tests had no ²H, and no ¹⁴N in a molecule. Where water or a CH₃, NH₃ or NH₄ group turns, a measured coupling is an average, and can be far smaller.", "The remaining notes are on the crystal's structure and ground state.", "The gap in r²SCAN+rVV10 is typically 20 to 30% too narrow, by our tests."], "caution": "Some of these results are doubtful; see the notes after them.", "structure": {"cell": {"a": 6.045, "b": 6.536, "c": 15.873, "beta": 96.89}, "sites": [["C", "2a", -0.0236, 0, 0.1508], ["C", "2a", 0.0605, 0.3145, 0.8911], ["C", "2a", 0.098, 0.7368, 0.0606], ["C", "2a", 0.1711, 0.1118, 0.1456], ["C", "2a", 0.1922, 0.4757, 0.6197], ["C", "2a", 0.2057, 0.3129, 0.1911], ["C", "2a", 0.2941, 0.2889, 0.2861], ["C", "2a", 0.2936, 0.8455, 0.0556], ["C", "2a", 0.3297, 0.0314, 0.0979], ["C", "2a", 0.3715, 0.6376, 0.6161], ["C", "2a", 0.4621, 0.7194, 0.704], ["H", "2a", 0.0478, 0.3963, 0.1856], ["H", "2a", 0.1476, 0.5602, 0.8117], ["H", "2a", 0.2132, 0.2304, 0.8862], ["H", "2a", 0.1399, 0.1959, 0.6653], ["H", "2a", 0.069, 0.5927, 0.0274], ["H", "2a", 0.1465, 0.8715, 0.5804], ["H", "2a", 0.196, 0.1702, 0.3135], ["H", "2a", 0.2366, 0.7395, 0.4987], ["H", "2a", 0.3219, 0.4089, 0.1609], ["H", "2a", 0.352, 0.8405, 0.7224], ["H", "2a", 0.4078, 0.9097, 0.5547], ["H", "2a", 0.4599, 0.7512, 0.3021], ["H", "2a", 0.4526, 0.594, 0.7489], ["H", "2a", 0.419, 0.7862, 0.0186], ["H", "2a", 0.4825, 0.1158, 0.0932], ["H", "2a", 0.5071, 0.5652, 0.5871], ["P", "2a", 0.2342, 0.5222, 0.3412], ["O", "2a", 0.0048, 0.4931, 0.5825], ["O", "2a", 0.0187, 0.0277, 0.6632], ["O", "2a", 0.2641, 0.3188, 0.6667], ["O", "2a", 0.3057, 0.7065, 0.2852], ["O", "2a", 0.3577, 0.5323, 0.4294], ["N", "2a", 0.2802, 0.8014, 0.5578]], "relaxed_in": "r²SCAN+rVV10", "starting_structure": "a measured one from the Crystallography Open Database"}, "values": {"sites": {"C1": {"Vzz_1e21_V_per_m2": 2.66, "asymmetry": 0.28}, "C2": {"Vzz_1e21_V_per_m2": 2.94, "asymmetry": 0.19}, "C3": {"Vzz_1e21_V_per_m2": 3.02, "asymmetry": 0.05}, "C4": {"Vzz_1e21_V_per_m2": 2.84, "asymmetry": 0.33}, "C5": {"Vzz_1e21_V_per_m2": 3.7, "asymmetry": 0.72}, "C6": {"Vzz_1e21_V_per_m2": 0.98, "asymmetry": 0.83}, "C7": {"Vzz_1e21_V_per_m2": -0.76, "asymmetry": 0.54}, "C8": {"Vzz_1e21_V_per_m2": 2.89, "asymmetry": 0.21}, "C9": {"Vzz_1e21_V_per_m2": 2.62, "asymmetry": 0.3}, "C10": {"Vzz_1e21_V_per_m2": 2.99, "asymmetry": 0.26}, "C11": {"Vzz_1e21_V_per_m2": 1.23, "asymmetry": 0.83}, "H1": {"Vzz_1e21_V_per_m2": 2.72, "asymmetry": 0.04, "isotope": "2H", "quadrupole_coupling_size_MHz": 0.188, "highest_NQR_line_MHz": 0.143}, "H2": {"Vzz_1e21_V_per_m2": 2.91, "asymmetry": 0.07, "isotope": "2H", "quadrupole_coupling_size_MHz": 0.201, "highest_NQR_line_MHz": 0.154}, "H3": {"Vzz_1e21_V_per_m2": 2.89, "asymmetry": 0.06, "isotope": "2H", "quadrupole_coupling_size_MHz": 0.2, "highest_NQR_line_MHz": 0.153}, "H4": {"Vzz_1e21_V_per_m2": 0.88, "asymmetry": 0.3, "isotope": "2H", "quadrupole_coupling_size_MHz": 0.061, "highest_NQR_line_MHz": 0.05}, "H5": {"Vzz_1e21_V_per_m2": 2.86, "asymmetry": 0.06, "isotope": "2H", "quadrupole_coupling_size_MHz": 0.197, "highest_NQR_line_MHz": 0.151}, "H6": {"Vzz_1e21_V_per_m2": 2.81, "asymmetry": 0.05, "isotope": "2H", "quadrupole_coupling_size_MHz": 0.194, "highest_NQR_line_MHz": 0.148}, "H7": {"Vzz_1e21_V_per_m2": 2.6, "asymmetry": 0.03, "isotope": "2H", "quadrupole_coupling_size_MHz": 0.179, "highest_NQR_line_MHz": 0.136}, "H8": {"Vzz_1e21_V_per_m2": 2.96, "asymmetry": 0.04, "isotope": "2H", "quadrupole_coupling_size_MHz": 0.204, "highest_NQR_line_MHz": 0.155}, "H9": {"Vzz_1e21_V_per_m2": 2.73, "asymmetry": 0.03, "isotope": "2H", "quadrupole_coupling_size_MHz": 0.189, "highest_NQR_line_MHz": 0.143}, "H10": {"Vzz_1e21_V_per_m2": 2.63, "asymmetry": 0.03, "isotope": "2H", "quadrupole_coupling_size_MHz": 0.182, "highest_NQR_line_MHz": 0.138}, "H11": {"Vzz_1e21_V_per_m2": 2.06, "asymmetry": 0.04, "isotope": "2H", "quadrupole_coupling_size_MHz": 0.142, "highest_NQR_line_MHz": 0.108}, "H12": {"Vzz_1e21_V_per_m2": 3.35, "asymmetry": 0.09, "isotope": "2H", "quadrupole_coupling_size_MHz": 0.231, "highest_NQR_line_MHz": 0.179}, "H13": {"Vzz_1e21_V_per_m2": 2.68, "asymmetry": 0.04, "isotope": "2H", "quadrupole_coupling_size_MHz": 0.185, "highest_NQR_line_MHz": 0.141}, "H14": {"Vzz_1e21_V_per_m2": 2.9, "asymmetry": 0.06, "isotope": "2H", "quadrupole_coupling_size_MHz": 0.201, "highest_NQR_line_MHz": 0.153}, "H15": {"Vzz_1e21_V_per_m2": 2.88, "asymmetry": 0.06, "isotope": "2H", "quadrupole_coupling_size_MHz": 0.199, "highest_NQR_line_MHz": 0.152}, "H16": {"Vzz_1e21_V_per_m2": 2.62, "asymmetry": 0.06, "isotope": "2H", "quadrupole_coupling_size_MHz": 0.181, "highest_NQR_line_MHz": 0.138}, "P": {"Vzz_1e21_V_per_m2": 4.23, "asymmetry": 0.44}, "O1": {"Vzz_1e21_V_per_m2": -14.8, "asymmetry": 0.05, "isotope": "17O", "quadrupole_coupling_size_MHz": 9.14, "highest_NQR_line_MHz": 2.74}, "O2": {"Vzz_1e21_V_per_m2": 8.33, "asymmetry": 0.36, "isotope": "17O", "quadrupole_coupling_size_MHz": 5.16, "highest_NQR_line_MHz": 1.51}, "O3": {"Vzz_1e21_V_per_m2": 11.4, "asymmetry": 0.05, "isotope": "17O", "quadrupole_coupling_size_MHz": 7.04, "highest_NQR_line_MHz": 2.11}, "O4": {"Vzz_1e21_V_per_m2": 12.1, "asymmetry": 0.71, "isotope": "17O", "quadrupole_coupling_size_MHz": 7.5, "highest_NQR_line_MHz": 2.08}, "O5": {"Vzz_1e21_V_per_m2": 7.16, "asymmetry": 0.25, "isotope": "17O", "quadrupole_coupling_size_MHz": 4.43, "highest_NQR_line_MHz": 1.31}, "N": {"Vzz_1e21_V_per_m2": 2.92, "asymmetry": 0.52, "Vzz_axis": "towards a neighbouring C", "isotope": "14N", "quadrupole_coupling_size_MHz": 1.44, "highest_NQR_line_MHz": 1.27}}}, "ground_state": {"method": "r²SCAN+rVV10", "program": "dft", "energy_above_hull_meV_per_atom": 134, "magnetic_order": "none"}, "notes_on_the_results": {"notes": ["By Löwdin's projections, N's p orbital along the axis of Vzz holds 1.25 electrons, and the two across it 1.42 each on average. These counts move charge from anions to cations, so they compare only between sites with like neighbours, and to about 0.03 electron. In our tests an imbalance of under 0.2 electron followed the gradient poorly.", "Where the asymmetry is near 1, Vzz's sign and axis say little.", "The remaining notes are on the crystal's structure and ground state.", "The crystal's relaxation moved far from the starting structure."]}, "run_times": {"this_property": ["r²SCAN+rVV10 single point with electric field gradients (68 atoms, 60 k-points): 47 s on 16 vCPUs (AMD EPYC).", "r²SCAN+rVV10 single point (68 atoms, 60 k-points): 53 s on 16 vCPUs (AMD EPYC).", "Together these used 27 vCPU-minutes."]}}